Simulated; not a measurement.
{"material": "amorphous SiO₂/largely crystalline HfO₂ with an oxide layer of Pr, at 10.9×10¹⁴ cations/cm²", "family": "thinner and thicker dipole layers between amorphous silica and largely crystalline hafnia", "design": {"dopant": "Pr", "codopant": null, "share": 50, "cations": 12}, "added_cations_1e14_per_cm2": {"Pr": 10.88}, "method": "Learned potentials made this structure. NEP89 quenched the two films, and PET-MAD relaxed them, and then, with every mass set to 25 u, melted the middle of the stack at 5000 K, held it at 3200 K for 4.5 ps, cooled it to 1400 K in 9 ps and then to 100 K, and relaxed it. r²SCAN in our DFT code at 500 eV (PAW, Γ point, dipole correction) then relaxed it for up to 12 steps, towards 0.12 eV/Å. Atoms tagged 0 stayed where the potentials put them, and those tagged 2 moved as one body. The undoped stacks' and crystalline oxides' values were calculated beforehand in our DFT code, with the same PAW files. A threshold shift is the vacuum step of a blank, which is the same stack with a layer of HfO₂, less this stack's. The learned potential is poor for open 4f shells, so it melted La in place of Pr, and only the DFT relaxation tells the two apart. There Pr is trivalent, with its 4f electrons held in the core, so their levels are left out of the gap. The blank's layer has as many cations as this one. What HSE06 adds to the blank is taken from a blank with eight. No cell was tested for whether bonds still join the silica to the hafnia.", "check_against_measurements": "At this dose the method failed its check. With La, Al and Y, mean shifts from the blank were 0.37 V off, where predicting no shift gives 0.29, though the three came out in the measured order. From the stack with no layer, which wasn't the check's zero, they were 0.20 V off. The measured values were interpolated or scaled from other doses, and the other elements and quantities are unchecked at this one. No measured shift was compared for Pr.", "limits": "There is no silicon channel, gate metal or fixed charge, and the layer was put at the interface by hand. The potentials have no explicit long-range electrostatics. PET-MAD's energies favour large dipoles more than r²SCAN's do, so it probably exaggerates differences between layers. The slab's free faces can set its gap. The melt's height is fixed by an assumed volume for each oxide, which the added thickness mostly repeats.", "note": "This is one small glass. Its step scatters from glass to glass by 0.6 to 1.2 V, depending on the layer, so only the mean of many is a prediction. A state's shares are as our DFT code divides it among the atoms, and another division would give other shares.", "caution": "Some of these results are doubtful; see the notes after them.", "zero_of_the_shifts": "The blank only adds HfO₂ to HfO₂, which should shift nothing, yet its vacuum step lies 0.41 ± 0.05 V from that of the stack with no layer, for an unknown cause. So the zero of these shifts is unsure by about that much, and those from the blank were mostly more negative than the measured ones.", "threshold_shift_of_all_cells_V": {"mean": -0.858, "standard_error": 0.08, "cells": 127, "mean_from_the_stack_with_no_layer": -0.445}, "r2SCAN": {"vacuum_step_hafnia_less_silica_eV": -0.442, "slab_gap_eV": 3.844, "highest_filled_state_shares": {"Si": 0.0, "O": 0.95, "Hf": 0.0, "Pr": 0.04}, "lowest_empty_state_shares": {"Si": 0.15, "O": 0.62, "Hf": 0.04, "Pr": 0.19}, "threshold_shift_V": -1.38, "largest_force_left_eV_per_angstrom": 0.339, "dopants": {"Pr": {"effective_coordination_number": 5.25, "oxygen_bond_angstrom": 2.4, "share_of_its_oxygens_on_Si": 0.42, "share_of_its_oxygens_on_Hf": 0.47}}, "Si_O_Si_bridges": 41, "oxygens_on_one_Si": 14, "O_O_bonds": 0}, "structure_from_the_learned_potentials": {"cell_angstrom": [10.5, 10.5, 31.0], "elements": "Si Si Si O O O O O Si O O O O O O O O O Si O Si O O O Si O O O O O Si O Si O O Si Si O Si Si Si O O O Si O O O Si O O Si O Si Si O O O O O O O O Si O O O Si Si O Si Si Hf O O Hf Hf O Hf O O O O O O Hf O Hf O Hf Hf O O Hf Hf O O O O Hf O O Hf O O O O Hf Hf Hf O Hf O O O O O Hf O O O O O Hf O Hf Hf O Hf O O O Hf O Hf O O O O O Hf O O O O O Pr O O Pr O O Pr Pr O O Pr Pr O O O Pr O Pr O O Pr O O O Pr O Pr Pr", "tags": "101000110010010110110100101010110101100011110110011011010001100101011000122122212221121222221212122211121121112211112121112121221111222221211121111111111111111111111111111111", "positions_angstrom": [[2.919, 9.849, 12.467], [5.356, 6.507, 5.974], [5.551, 1.563, 9.281], [4.18, 5.397, 5.813], [1.628, 4.806, 5.742], [1.114, 8.47, 7.908], [1.881, 4.156, 12.6], [4.97, 3.968, 12.686], [8.049, 5.33, 6.186], [6.78, 2.412, 8.639], [1.185, 6.271, 19.967], [6.089, 2.103, 6.122], [2.906, 4.525, 8.038], [4.968, 2.46, 10.489], [0.042, 10.028, 6.11], [7.13, 3.901, 11.192], [8.552, 5.275, 9.763], [6.75, 5.894, 5.381], [3.204, 5.492, 9.31], [3.986, 9.695, 11.245], [1.043, 8.726, 6.316], [5.548, 8.069, 9.873], [2.514, 9.02, 5.757], [9.442, 9.755, 8.442], [0.113, 1.97, 9.548], [4.476, 9.098, 7.66], [2.063, 8.436, 12.606], [7.927, 3.803, 6.694], [10.397, 0.861, 10.686], [8.487, 1.21, 6.891], [8.666, 3.9, 10.58], [1.296, 2.95, 10.076], [0.017, 8.71, 9.066], [0.028, 2.026, 18.024], [3.513, 2.834, 6.1], [1.204, 4.181, 11.152], [0.229, 0.704, 12.278], [0.571, 7.324, 5.656], [4.574, 1.642, 6.474], [4.758, 7.742, 8.494], [6.517, 0.784, 16.293], [6.543, 9.146, 12.041], [6.033, 0.158, 9.89], [6.426, 0.909, 17.899], [0.358, 5.767, 6.095], [10.024, 4.229, 11.498], [0.762, 8.882, 10.479], [5.62, 6.753, 7.557], [9.351, 6.058, 8.62], [1.908, 5.424, 10.316], [9.175, 2.763, 9.56], [4.083, 9.208, 6.08], [4.573, 5.026, 10.185], [1.433, 1.243, 18.218], [9.804, 0.37, 7.314], [9.603, 7.423, 9.4], [4.896, 7.964, 5.355], [0.142, 5.61, 7.716], [4.504, 1.344, 8.078], [9.723, 9.677, 16.591], [3.712, 10.165, 13.808], [0.369, 1.413, 8.018], [4.37, 0.25, 5.656], [5.379, 3.882, 11.151], [9.456, 5.36, 5.359], [10.147, 7.098, 12.335], [3.315, 7.041, 8.661], [0.498, 8.398, 12.039], [5.547, 9.428, 10.826], [8.207, 6.273, 7.506], [3.06, 4.377, 6.414], [7.349, 2.369, 7.103], [6.479, 7.594, 20.18], [9.998, 5.253, 25.589], [6.502, 8.06, 25.644], [8.262, 10.272, 21.504], [1.252, 9.211, 25.213], [10.0, 0.003, 25.59], [8.249, 3.96, 25.218], [10.014, 6.371, 21.956], [1.25, 7.741, 23.823], [1.249, 5.216, 23.631], [2.999, 5.253, 25.584], [8.575, 3.714, 19.676], [4.549, 3.698, 19.834], [3.0, 1.377, 24.114], [3.036, 3.863, 21.862], [8.252, 9.21, 25.217], [6.497, 2.81, 25.645], [6.499, 1.374, 24.12], [1.25, 3.961, 25.212], [8.248, 2.489, 23.831], [6.545, 3.91, 21.579], [3.001, 6.627, 24.114], [10.036, 7.576, 20.27], [4.759, 10.466, 23.632], [1.273, 0.926, 19.887], [3.001, 8.063, 25.64], [4.756, 5.217, 23.633], [4.751, 3.96, 25.215], [6.645, 7.62, 18.046], [3.006, 6.368, 21.89], [1.248, 10.148, 21.532], [8.251, 7.74, 23.828], [10.108, 1.11, 21.968], [3.042, 7.717, 18.114], [8.249, 5.214, 23.634], [2.935, 7.611, 20.179], [10.05, 2.374, 20.29], [3.042, 2.456, 20.356], [4.753, 7.741, 23.826], [9.998, 1.374, 24.117], [6.574, 9.064, 21.594], [8.331, 8.943, 19.701], [2.938, 1.11, 21.976], [9.676, 7.361, 17.967], [8.25, 10.464, 23.635], [8.254, 4.956, 21.531], [6.5, 5.251, 25.592], [9.967, 3.82, 21.78], [4.792, 6.335, 19.897], [5.691, 6.83, 13.22], [1.249, 10.466, 23.63], [8.274, 8.857, 17.677], [10.003, 8.062, 25.64], [4.785, 10.189, 21.547], [4.754, 9.211, 25.215], [1.248, 2.49, 23.823], [1.266, 4.946, 21.534], [8.495, 1.059, 20.007], [6.495, 1.042, 21.936], [2.994, 9.072, 21.681], [6.502, 6.624, 24.118], [4.751, 2.491, 23.825], [10.0, 6.626, 24.116], [6.501, 0.001, 25.593], [3.002, 0.003, 25.583], [1.286, 3.505, 20.051], [2.998, 2.813, 25.638], [6.468, 6.404, 21.938], [4.769, 4.98, 21.482], [4.528, 0.941, 19.987], [10.001, 2.812, 25.642], [4.379, 4.447, 15.332], [1.195, 8.782, 19.901], [9.267, 3.953, 15.766], [4.757, 6.025, 17.348], [7.034, 9.708, 16.126], [1.789, 10.435, 17.325], [3.588, 5.953, 13.831], [4.962, 0.78, 15.791], [7.426, 1.819, 15.475], [5.579, 8.883, 14.386], [7.624, 6.866, 11.982], [1.901, 0.636, 12.328], [2.859, 2.016, 18.248], [1.153, 8.142, 16.745], [8.869, 5.036, 17.782], [1.489, 2.491, 15.229], [8.201, 5.509, 13.612], [9.957, 9.056, 21.71], [3.357, 2.247, 14.419], [6.796, 4.896, 16.957], [6.826, 4.105, 14.796], [10.253, 9.696, 12.719], [10.08, 1.779, 13.232], [4.166, 10.252, 17.974], [4.748, 8.864, 19.883], [8.246, 6.337, 20.026], [4.294, 7.458, 15.56], [10.464, 4.975, 14.062], [1.34, 6.432, 15.144], [9.926, 1.543, 15.639], [6.522, 2.348, 19.794]]}, "structure_after_r2SCAN": {"cell_angstrom": [10.5, 10.5, 31.0], "elements": "Si Si Si O O O O O Si O O O O O O O O O Si O Si O O O Si O O O O O Si O Si O O Si Si O Si Si Si O O O Si O O O Si O O Si O Si Si O O O O O O O O Si O O O Si Si O Si Si Hf O O Hf Hf O Hf O O O O O O Hf O Hf O Hf Hf O O Hf Hf O O O O Hf O O Hf O O O O Hf Hf Hf O Hf O O O O O Hf O O O O O Hf O Hf Hf O Hf O O O Hf O Hf O O O O O Hf O O O O O Pr O O Pr O O Pr Pr O O Pr Pr O O O Pr O Pr O O Pr O O O Pr O Pr Pr", "tags": "101000110010010110110100101010110101100011110110011011010001100101011000122122212221121222221212122211121121112211112121112121221111222221211121111111111111111111111111111111", "positions_angstrom": [[2.933, 9.962, 12.516], [5.356, 6.507, 5.974], [5.55, 1.568, 9.284], [4.18, 5.397, 5.813], [1.628, 4.806, 5.742], [1.114, 8.47, 7.908], [1.904, 4.353, 12.505], [5.046, 3.97, 12.701], [8.049, 5.33, 6.186], [6.78, 2.412, 8.639], [1.522, 6.365, 19.638], [6.089, 2.103, 6.122], [2.906, 4.525, 8.038], [4.972, 2.463, 10.489], [0.042, 10.028, 6.11], [7.122, 3.898, 11.149], [8.531, 5.305, 9.768], [6.75, 5.894, 5.381], [3.176, 5.501, 9.305], [4.196, 9.708, 11.486], [1.043, 8.726, 6.316], [5.548, 8.079, 9.859], [2.514, 9.02, 5.757], [9.442, 9.755, 8.442], [0.105, 1.989, 9.533], [4.476, 9.098, 7.66], [2.138, 8.5, 12.601], [7.927, 3.803, 6.694], [10.321, 0.843, 10.609], [8.487, 1.21, 6.891], [8.657, 3.91, 10.556], [1.284, 2.959, 10.081], [0.017, 8.71, 9.066], [0.298, 2.021, 17.743], [3.513, 2.834, 6.1], [1.181, 4.241, 11.098], [0.244, 0.702, 12.183], [0.571, 7.324, 5.656], [4.574, 1.642, 6.474], [4.758, 7.742, 8.494], [6.834, 0.525, 15.989], [6.78, 9.137, 11.924], [6.049, 0.159, 9.859], [7.175, 0.374, 17.585], [0.358, 5.767, 6.095], [10.012, 4.257, 11.466], [0.803, 8.86, 10.451], [5.62, 6.753, 7.557], [9.351, 6.058, 8.62], [1.815, 5.475, 10.201], [9.186, 2.82, 9.498], [4.083, 9.208, 6.08], [4.512, 5.014, 10.208], [1.735, 1.312, 17.82], [9.804, 0.37, 7.314], [9.588, 7.431, 9.387], [4.896, 7.964, 5.355], [0.142, 5.61, 7.716], [4.504, 1.344, 8.078], [9.931, 9.801, 16.332], [3.588, 10.345, 13.921], [0.369, 1.413, 8.018], [4.37, 0.25, 5.656], [5.376, 3.888, 11.152], [9.456, 5.36, 5.359], [10.255, 7.084, 12.313], [3.315, 7.041, 8.661], [0.576, 8.405, 12.028], [5.664, 9.417, 10.818], [8.207, 6.273, 7.506], [3.06, 4.377, 6.414], [7.349, 2.369, 7.103], [6.793, 7.673, 19.895], [10.331, 5.336, 25.213], [6.835, 8.143, 25.268], [8.559, 10.345, 21.134], [1.585, 9.294, 24.837], [10.333, 0.086, 25.214], [8.582, 4.043, 24.842], [10.343, 6.444, 21.593], [1.583, 7.824, 23.447], [1.582, 5.299, 23.255], [3.332, 5.336, 25.209], [8.881, 3.805, 19.282], [4.864, 3.778, 19.414], [3.333, 1.46, 23.739], [3.37, 3.917, 21.473], [8.585, 9.293, 24.842], [6.83, 2.893, 25.269], [6.832, 1.457, 23.744], [1.583, 4.044, 24.837], [8.581, 2.572, 23.455], [6.868, 3.953, 21.137], [3.334, 6.71, 23.739], [10.335, 7.678, 19.924], [5.092, 10.549, 23.256], [1.764, 0.982, 19.461], [3.334, 8.146, 25.264], [5.088, 5.3, 23.257], [5.084, 4.044, 24.839], [6.989, 7.554, 17.724], [3.322, 6.424, 21.565], [1.561, 10.253, 21.161], [8.584, 7.823, 23.453], [10.494, 1.215, 21.563], [3.314, 7.888, 17.849], [8.582, 5.296, 23.259], [3.228, 7.692, 19.913], [10.351, 2.473, 19.883], [3.376, 2.545, 19.954], [5.086, 7.824, 23.451], [10.331, 1.458, 23.742], [6.881, 9.138, 21.318], [8.563, 9.003, 19.416], [3.308, 1.209, 21.589], [9.95, 7.496, 17.709], [8.582, 10.547, 23.259], [8.579, 5.005, 21.175], [6.832, 5.334, 25.216], [10.292, 3.897, 21.399], [5.065, 6.414, 19.587], [5.633, 6.87, 12.909], [1.582, 10.549, 23.255], [8.437, 9.03, 17.353], [10.336, 8.145, 25.265], [5.114, 10.313, 21.173], [5.087, 9.294, 24.84], [1.581, 2.573, 23.448], [1.583, 5.013, 21.166], [8.811, 1.159, 19.669], [6.79, 1.146, 21.514], [3.308, 9.174, 21.344], [6.834, 6.707, 23.743], [5.084, 2.574, 23.45], [10.332, 6.708, 23.741], [6.834, 0.084, 25.218], [3.334, 0.086, 25.208], [1.622, 3.572, 19.675], [3.331, 2.896, 25.263], [6.778, 6.449, 21.585], [5.096, 5.024, 21.112], [4.848, 1.015, 19.518], [10.334, 2.895, 25.266], [4.453, 4.399, 15.333], [1.493, 8.88, 19.572], [9.226, 3.953, 15.662], [4.908, 6.019, 17.153], [7.278, 9.506, 15.5], [2.093, 10.549, 16.862], [3.669, 5.864, 13.7], [5.235, 0.62, 15.814], [7.528, 1.749, 15.221], [5.506, 8.908, 14.061], [7.741, 6.871, 11.936], [1.904, 0.641, 12.109], [3.126, 2.165, 17.682], [1.334, 8.21, 16.48], [8.841, 5.312, 17.509], [1.364, 2.895, 15.065], [8.229, 5.54, 13.615], [10.263, 9.16, 21.359], [3.43, 2.29, 15.086], [6.794, 4.705, 16.913], [6.92, 4.024, 14.709], [10.302, 9.701, 12.676], [10.108, 1.803, 13.11], [4.352, 10.078, 17.709], [5.09, 8.914, 19.6], [8.551, 6.416, 19.729], [4.435, 7.42, 15.364], [10.576, 4.938, 14.018], [1.475, 6.451, 14.999], [9.982, 1.656, 15.472], [6.846, 2.406, 19.346]]}, "notes_on_the_results": {"known_limit": "Where our DFT code holds a lanthanide's 4f shell in the core, it uses pslibrary's PAW files with an added f projector. That projector was set by agreement with VASP, so a repeat in VASP isn't wholly independent. "}, "run_times": ["melt and quench of 2 cells with the learned potential PET-MAD, 64 runs (174 atoms): 2,315 to 6,805 s each on 4 vCPUs (AMD EPYC, Intel Xeon).", "r²SCAN relaxation in our DFT code, 128 runs (174 atoms): 188 to 1,014 s each on 16 vCPUs (AMD EPYC, Intel Xeon).", "HSE06 single point in our DFT code, 4 runs (174 atoms): 614 to 946 s each on 16 vCPUs (AMD EPYC, Intel Xeon)."]}